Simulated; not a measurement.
{"material": "amorphous Si₅₆Ge₂₃Na₂₁ oxide", "nominal_atomic_percent": {"Ge": 8.57, "Na": 7.82, "O": 62.76, "Si": 20.86}, "how_its_cells_were_made": "The learned potential PET-MAD-S 1.6 cooled 6 melts of about 101 atoms (starting temperature 4100 to 4400 K) at 89 to 96 K/ps, with its pressure corrected to DFT's, to 45% of their starting temperature, and then to 300 K in a few ps. VASP, in r²SCAN+rVV10 without spin, then relaxed each glass's atoms and volume at 0 K. Springs kept the hot anions from pairing. So fast a quench leaves more disorder than a real glass has, and the composition may really crystallise or unmix.", "cell": "Number 2 of 6. One cell's values scatter about the glass's.", "atoms_in_the_cell": {"Ge": 8, "Na": 8, "O": 62, "Si": 21}, "structure": {"method": "A learned potential's quench, last relaxed in r²SCAN+rVV10 by our DFT code.", "cubic_cell_side_angstrom": 11.383, "positions_angstrom": {"Ge": [[5.79, 3.54, 3.94], [3.27, 6.15, 9.64], [9.5, 1.43, 7.76], [9.04, 1.02, 10.74], [6.14, 7.21, 5.85], [5.33, 9.89, 6.83], [5.6, 10.88, 9.76], [1.41, 1.17, 7.19]], "Na": [[4.38, 7.05, 2.27], [1.11, 1.32, 2.98], [1.69, 0.68, 10.86], [3.57, 3.07, 9.46], [11.07, 9.8, 1.7], [10.01, 11.22, 5.32], [1.84, 4.6, 0.89], [6.46, 1.38, 6.16]], "O": [[9.87, 5.73, 8.79], [10.02, 2.29, 1.8], [5.62, 1.78, 3.94], [10.67, 1.66, 10.72], [0.08, 6.89, 4.32], [3.86, 7.32, 10.86], [1.39, 2.45, 5.93], [6.16, 7.93, 9.3], [8.82, 8.18, 9.45], [6.57, 8.71, 6.7], [1.2, 2.46, 0.98], [4.36, 4.34, 4.51], [9.13, 11.38, 0.81], [3.76, 4.82, 1.78], [1.42, 9.64, 7.98], [7.24, 5.7, 9.97], [2.0, 11.25, 6.09], [5.43, 1.17, 10.18], [6.24, 3.89, 2.33], [11.09, 0.74, 7.36], [1.73, 10.92, 1.7], [6.07, 10.66, 2.96], [7.15, 3.82, 5.0], [9.35, 5.16, 4.02], [2.4, 4.92, 6.1], [10.7, 4.16, 0.05], [5.84, 1.23, 1.33], [4.18, 10.03, 10.28], [7.32, 6.45, 4.81], [5.9, 5.9, 0.85], [2.3, 1.43, 8.6], [2.42, 7.27, 8.55], [11.28, 7.93, 9.03], [0.04, 4.49, 7.02], [8.84, 0.46, 9.12], [3.57, 10.09, 3.61], [9.6, 3.11, 8.36], [6.75, 6.24, 7.33], [8.56, 1.15, 6.39], [3.73, 9.26, 6.92], [2.74, 6.58, 4.12], [5.68, 11.08, 8.03], [7.96, 1.13, 2.95], [1.84, 8.99, 10.52], [11.0, 5.63, 2.1], [1.53, 8.58, 2.9], [5.36, 10.83, 5.37], [2.39, 4.83, 10.16], [1.6, 8.64, 5.53], [10.4, 0.01, 3.16], [10.36, 6.77, 11.16], [8.51, 5.42, 0.95], [3.54, 9.03, 1.27], [4.53, 6.51, 6.01], [7.05, 10.12, 10.37], [8.91, 4.91, 6.53], [4.78, 5.61, 8.93], [7.74, 2.18, 11.08], [0.45, 4.31, 4.36], [5.47, 8.34, 4.3], [7.49, 7.79, 0.22], [5.36, 3.44, 11.33]], "Si": [[6.23, 6.34, 8.82], [1.51, 7.67, 4.25], [2.22, 9.73, 6.58], [10.04, 7.11, 9.59], [10.11, 5.48, 0.73], [9.94, 4.54, 7.7], [1.41, 8.42, 9.03], [3.38, 8.84, 11.06], [10.89, 5.48, 3.73], [6.39, 0.86, 2.8], [8.16, 5.1, 5.13], [7.41, 8.54, 10.16], [11.08, 2.65, 0.58], [5.17, 4.49, 1.22], [1.06, 4.03, 5.87], [3.54, 5.59, 5.18], [5.13, 9.89, 4.04], [9.41, 0.83, 2.25], [6.16, 2.03, 11.36], [7.31, 6.17, 0.16], [2.56, 9.78, 2.36]]}}, "density": {"method": "The volume that VASP's r²SCAN+rVV10 gave after the learned potential's quench.", "known_error": "It was 4% from the measured density (root mean square) in 45 oxide glasses and dense films.", "g_per_cm3": 2.64}, "thermal_conductivity": {"method": "Calculated by the harmonic theory of Allen and Feldman, in r²SCAN+rVV10 without spin, by our plane-wave PAW DFT code. That relaxed the cell's atoms again at its volume, to 0.003 eV/Å, and found its force constants by perturbation theory, at 500 eV and Γ. They were interpolated to 4×4×4 wavevectors, with the long-ranged forces of the Born charges. A mode's diffusivity sums its couplings to the others by the heat flux, and we gave that sum's delta function a Gaussian's standard deviation of 1.3 meV, which is four spacings of the lower half of the modes. The modes have Bose–Einstein statistics, and the structure is frozen at every temperature. Anharmonicity, the long free paths of sound waves, any electrons' heat and a film's interfaces are left out.", "known_error": "It usually reads low, and it failed its check on films. For about 55 bulk oxide glasses at room temperature, it gave a median 0.8 of the measured value, and 0.65 to 1.1 for eight in ten. About a quarter of those were measured as diffusivities, which we multiplied by our own heat capacities. For 19 oxide and nitride films the median was 0.8 too, but that range was 0.5 to 1.6, and it predicted the changes between one laboratory's films no better than assuming none. In–Zn and In–Ga–Zn oxides read 0.45 to 0.75, and no oxide of Hf or Zr could be checked. Other temperatures are nearly unchecked, and the cold values can be much lower still, as Si₃N₄'s was at 100 K.", "at_300_k_w_per_m_k": 0.667, "along_x_y_and_z_at_300_k_w_per_m_k": [0.693, 0.599, 0.708], "by_temperature_w_per_m_k": {"100 K": 0.383, "150 K": 0.501, "200 K": 0.576, "250 K": 0.628, "300 K": 0.667, "400 K": 0.721, "500 K": 0.755, "600 K": 0.777}}, "dielectric_response": {"method": "Perturbation theory in r²SCAN+rVV10 by our DFT code, on a shifted 2×2×2 mesh, with the ions' part from the harmonic modes at Γ. One soft mode can dominate that part in a cell.", "known_error": "These weren't themselves checked against measurements. In 356 oxide cells both constants were a median 2% above those of a method in VASP, whose static constant erred by about 25% against measured oxides. That one was 1.6 to 1.8 times too high for five of nine films with much La or Zr, and only 0.4 to 0.6 of the four highest measured constants, those of Nb₂O₅, SrTa₂O₆, LaLuO₃ and a bismuth borate.", "electronic_dielectric_constant": 2.28, "static_dielectric_constant": 5.22, "mean_born_charges_e": {"Ge": 3.1, "Na": 1.08, "O": -1.61, "Si": 3.16}}, "run_times": ["r²SCAN+rVV10 relaxation, perturbation theory with a field and Allen–Feldman sums in our DFT code (99 atoms): 520 s on 16 vCPUs (AMD EPYC)."]}